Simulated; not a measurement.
{"material": "Si/Si₀.₈₇₅Ge₀.₁₂₅ on Si(001)", "family": "junctions of silicon, germanium and tin", "design": {"substrate": "Si", "face": "001", "first": "Si", "second": "Si0.875Ge0.125"}, "junction": "Si/Si₀.₈₇₅Ge₀.₁₂₅ on Si(001)", "substrate": "Si", "face": "001", "method": "VASP. Each layer is strained to the substrate's lattice and relaxed in r²SCAN+rVV10. Its band edges are HSE06's, plus the shift that spin–orbit coupling gives the valence edge in r²SCAN. A superlattice of the two, relaxed in r²SCAN, lines them up. An alloy's conduction edge is the centre of its lowest unfolded valley. Its valence edge comes from the centre of its cell's three top levels, split again by the standard three-band formula, with its parents' calculated splitting under this strain and the cell's own strength of spin–orbit coupling.", "check_against_measurements": {"summary": "Against 19 measured junctions on (001), the barrier for holes missed by 0.10 eV on average, which passed narrowly. Most were measured by only one laboratory each, 17 have pure silicon as one side, and only three differ in tin, by up to 10%. The four barriers for electrons all join silicon to alloys with at most 35% germanium, so those in germanium-rich or tin alloys are unchecked, as are junctions of germanium with its tin alloys, the (110) face and the gaps.", "properties": {"barrier for holes": {"bar": "met", "least_change_taken_as_resolved": "0.2 eV"}, "barrier for electrons": {"bar": "missed, with only four measured junctions against the six needed, though those were 0.05 eV off on average", "least_change_taken_as_resolved": "0.2 eV"}}}, "limits": "The atoms are at rest and the interfaces abrupt. Each layer is taken as coherent and uniform, whether or not it could be grown so. This method's gaps are mostly too small, by up to about 0.3 eV in cubic III–V compounds, 0.5 in cubic II–VI ones and 0.9 in ZnO, so it can close a narrow gap that is really open. Against the centre of the top levels in cells of 256 atoms, in r²SCAN without spin–orbit coupling, an alloy's valence edge was mostly within 0.04 eV, but up to 0.12 too low in alloys of very unlike anions, whose highest, partly localised level lay up to 0.18 above it. The small cell also mixes the valleys, so the conduction edge can lie 0.3 eV above the cell's lowest level, and is then uncertain by about 0.1.", "definition": "A barrier is the step in energy that a carrier meets in passing from the first layer into the second, as the mean of the superlattice's two interfaces. For electrons it is the second layer's conduction edge less the first's, and for holes the first layer's valence edge less the second's.", "barriers_eV": {"HSE06": {"electrons": 0.032, "holes": -0.12}, "HSE06 with spin–orbit coupling": {"electrons": 0.032, "holes": -0.133}}, "alignment_as_calculated": "of type II, with electrons in the first layer and holes in the second, whose edges lie 0.99 eV apart, though its smaller barrier is near enough to zero for the method's error to change the type", "first_layer": {"material": "Si", "cell": "four atoms", "unstrained_a_by_Vegards_law_A": 5.432, "mean_strain_in_plane_percent": 0.0, "strain_along_growth_axis_percent": 0.0, "mean_tensile_stress_in_plane_GPa": 0.0, "mean_bond_lengths_A": {"Si–Si": 2.352}, "band_gap_eV": {"HSE06": 1.138, "HSE06 with spin–orbit coupling": 1.123}, "HSE06_valleys_above_conduction_edge_eV": {"Δ": [-0.0, -0.0, 0.0], "X": [0.15, 0.15, 0.15], "L": [1.1, 1.1, 1.1, 1.1], "Γ": [2.18]}, "r2SCAN_splitting_of_top_two_valence_bands_eV": 0.0, "structure_before_relaxing": {"cell_A": [[3.841, 0.0, 0.0], [0.0, 3.841, 0.0], [0.0, 0.0, 5.432]], "symbols": ["Si", "Si", "Si", "Si"], "positions_A": [[0.0, 0.0, 0.679], [1.92, 0.0, 2.037], [1.92, 1.92, 3.395], [0.0, 1.92, 4.753]]}, "structure_after_relaxing": {"cell_A": [[3.841, 0.0, 0.0], [0.0, 3.841, 0.0], [0.0, 0.0, 5.432]], "symbols": ["Si", "Si", "Si", "Si"], "positions_A": [[0.0, 0.0, 0.679], [1.92, 0.0, 2.037], [1.92, 1.92, 3.395], [0.0, 1.92, 4.753]]}}, "second_layer": {"material": "Si0.875Ge0.125", "cell": "one special quasirandom structure of 32 atoms", "unstrained_a_by_Vegards_law_A": 5.459, "mean_strain_in_plane_percent": -0.49, "strain_along_growth_axis_percent": 0.29, "mean_tensile_stress_in_plane_GPa": -0.7, "mean_bond_lengths_A": {"Ge–Ge": 2.422, "Si–Ge": 2.383, "Si–Si": 2.35}, "band_gap_eV": {"HSE06": 1.05, "HSE06 with spin–orbit coupling": 1.022}, "HSE06_valleys_above_conduction_edge_eV": {"Δ": [0.0, 0.0, 0.07], "X": [0.08, 0.12, 0.16], "L": [0.98, 0.98, 0.99, 0.98], "Γ": [2.13]}, "splitting_of_top_two_valence_bands_from_its_parents_under_this_strain_eV": 0.032, "small_cells_own_highest_level_above_the_valence_edge_eV": -0.001, "structure_before_relaxing": {"cell_A": [[7.682, 0.0, 0.0], [0.0, 7.682, 0.0], [0.0, 0.0, 10.969]], "symbols": ["Si", "Si", "Si", "Si", "Si", "Si", "Si", "Si", "Si", "Si", "Si", "Si", "Si", "Si", "Si", "Si", "Si", "Si", "Si", "Ge", "Si", "Ge", "Si", "Ge", "Si", "Si", "Si", "Si", "Si", "Si", "Ge", "Si"], "positions_A": [[0.0, 0.0, 0.686], [1.92, 0.0, 2.057], [1.92, 1.92, 3.428], [0.0, 1.92, 4.799], [0.0, 0.0, 6.17], [1.92, 0.0, 7.541], [1.92, 1.92, 8.912], [0.0, 1.92, 10.283], [0.0, 3.841, 0.686], [1.92, 3.841, 2.057], [1.92, 5.762, 3.428], [0.0, 5.762, 4.799], [0.0, 3.841, 6.17], [1.92, 3.841, 7.541], [1.92, 5.762, 8.912], [0.0, 5.762, 10.283], [3.841, 0.0, 0.686], [5.762, 0.0, 2.057], [5.762, 1.92, 3.428], [3.841, 1.92, 4.799], [3.841, 0.0, 6.17], [5.762, 0.0, 7.541], [5.762, 1.92, 8.912], [3.841, 1.92, 10.283], [3.841, 3.841, 0.686], [5.762, 3.841, 2.057], [5.762, 5.762, 3.428], [3.841, 5.762, 4.799], [3.841, 3.841, 6.17], [5.762, 3.841, 7.541], [5.762, 5.762, 8.912], [3.841, 5.762, 10.283]]}, "structure_after_relaxing": {"cell_A": [[7.682, 0.0, 0.0], [0.0, 7.682, 0.0], [0.0, 0.0, 10.95]], "symbols": ["Si", "Si", "Si", "Si", "Si", "Si", "Si", "Si", "Si", "Si", "Si", "Si", "Si", "Si", "Si", "Si", "Si", "Si", "Si", "Ge", "Si", "Ge", "Si", "Ge", "Si", "Si", "Si", "Si", "Si", "Si", "Ge", "Si"], "positions_A": [[0.004, 0.0, 0.683], [1.913, -0.003, 2.058], [1.897, 1.924, 3.397], [0.007, 1.924, 4.779], [0.028, -0.001, 6.129], [1.913, -0.007, 7.528], [1.898, 1.921, 8.876], [0.005, 1.925, 10.267], [0.007, 3.842, 0.688], [1.913, 3.845, 2.058], [1.916, 5.758, 3.423], [0.004, 5.758, 4.786], [0.004, 3.841, 6.149], [1.914, 3.848, 7.529], [1.916, 5.761, 8.902], [0.027, 5.759, 10.289], [3.837, -0.019, 0.709], [5.769, -0.007, 2.053], [5.785, 1.92, 3.401], [3.834, 1.923, 4.78], [3.813, -0.021, 6.154], [5.768, 0.017, 7.506], [5.785, 1.944, 8.895], [3.838, 1.925, 10.269], [3.834, 3.861, 0.714], [5.769, 3.849, 2.053], [5.765, 5.762, 3.428], [3.837, 5.757, 4.787], [3.837, 3.86, 6.175], [5.769, 3.824, 7.508], [5.764, 5.736, 8.924], [3.813, 5.759, 10.292]]}}, "superlattice_before_relaxing": {"cell_A": [[7.682, 0.0, 0.0], [0.0, 7.682, 0.0], [0.0, 0.0, 32.72]], "symbols": ["Si", "Si", "Si", "Si", "Si", "Si", "Si", "Si", "Si", "Si", "Si", "Si", "Si", "Si", "Si", "Si", "Si", "Si", "Si", "Si", "Si", "Si", "Si", "Si", "Si", "Si", "Si", "Si", "Si", "Si", "Si", "Si", "Si", "Si", "Si", "Si", "Si", "Si", "Si", "Si", "Si", "Si", "Si", "Si", "Si", "Si", "Si", "Si", "Si", "Si", "Si", "Si", "Si", "Si", "Si", "Si", "Si", "Si", "Si", "Si", "Si", "Si", "Si", "Si", "Si", "Si", "Si", "Ge", "Si", "Ge", "Si", "Ge", "Si", "Si", "Si", "Si", "Si", "Si", "Ge", "Si", "Si", "Si", "Si", "Si", "Si", "Si", "Si", "Si", "Si", "Si", "Si", "Ge", "Si", "Si", "Si", "Si"], "positions_A": [[0.0, 0.0, 0.679], [1.92, 0.0, 2.037], [1.92, 1.92, 3.395], [0.0, 1.92, 4.753], [0.0, 0.0, 6.111], [1.92, 0.0, 7.469], [1.92, 1.92, 8.827], [0.0, 1.92, 10.185], [0.0, 0.0, 11.543], [1.92, 0.0, 12.901], [1.92, 1.92, 14.259], [0.0, 1.92, 15.617], [0.0, 3.841, 0.679], [1.92, 3.841, 2.037], [1.92, 5.762, 3.395], [0.0, 5.762, 4.753], [0.0, 3.841, 6.111], [1.92, 3.841, 7.469], [1.92, 5.762, 8.827], [0.0, 5.762, 10.185], [0.0, 3.841, 11.543], [1.92, 3.841, 12.901], [1.92, 5.762, 14.259], [0.0, 5.762, 15.617], [3.841, 0.0, 0.679], [5.762, 0.0, 2.037], [5.762, 1.92, 3.395], [3.841, 1.92, 4.753], [3.841, 0.0, 6.111], [5.762, 0.0, 7.469], [5.762, 1.92, 8.827], [3.841, 1.92, 10.185], [3.841, 0.0, 11.543], [5.762, 0.0, 12.901], [5.762, 1.92, 14.259], [3.841, 1.92, 15.617], [3.841, 3.841, 0.679], [5.762, 3.841, 2.037], [5.762, 5.762, 3.395], [3.841, 5.762, 4.753], [3.841, 3.841, 6.111], [5.762, 3.841, 7.469], [5.762, 5.762, 8.827], [3.841, 5.762, 10.185], [3.841, 3.841, 11.543], [5.762, 3.841, 12.901], [5.762, 5.762, 14.259], [3.841, 5.762, 15.617], [0.004, 0.0, 16.979], [1.913, 7.679, 18.354], [1.897, 1.924, 19.693], [0.007, 1.924, 21.075], [0.028, 7.681, 22.425], [1.913, 7.675, 23.824], [1.898, 1.921, 25.172], [0.005, 1.925, 26.563], [0.007, 3.842, 16.984], [1.913, 3.845, 18.354], [1.916, 5.758, 19.719], [0.004, 5.758, 21.082], [0.004, 3.841, 22.445], [1.914, 3.848, 23.825], [1.916, 5.761, 25.198], [0.027, 5.759, 26.585], [3.837, 7.663, 17.005], [5.769, 7.675, 18.349], [5.785, 1.92, 19.697], [3.834, 1.923, 21.076], [3.813, 7.661, 22.45], [5.768, 0.017, 23.802], [5.785, 1.944, 25.191], [3.838, 1.925, 26.565], [3.834, 3.861, 17.01], [5.769, 3.849, 18.349], [5.765, 5.762, 19.724], [3.837, 5.757, 21.083], [3.837, 3.86, 22.471], [5.769, 3.824, 23.804], [5.764, 5.736, 25.22], [3.813, 5.759, 26.588], [0.004, 0.0, 27.928], [1.913, 7.679, 29.303], [1.897, 1.924, 30.642], [0.007, 1.924, 32.025], [0.007, 3.842, 27.933], [1.913, 3.845, 29.304], [1.916, 5.758, 30.669], [0.004, 5.758, 32.032], [3.837, 7.663, 27.955], [5.769, 7.675, 29.298], [5.785, 1.92, 30.647], [3.834, 1.923, 32.025], [3.834, 3.861, 27.96], [5.769, 3.849, 29.299], [5.765, 5.762, 30.674], [3.837, 5.757, 32.033]]}, "superlattice_after_relaxing": {"cell_A": [[7.682, 0.0, 0.0], [0.0, 7.682, 0.0], [0.0, 0.0, 32.72]], "symbols": ["Si", "Si", "Si", "Si", "Si", "Si", "Si", "Si", "Si", "Si", "Si", "Si", "Si", "Si", "Si", "Si", "Si", "Si", "Si", "Si", "Si", "Si", "Si", "Si", "Si", "Si", "Si", "Si", "Si", "Si", "Si", "Si", "Si", "Si", "Si", "Si", "Si", "Si", "Si", "Si", "Si", "Si", "Si", "Si", "Si", "Si", "Si", "Si", "Si", "Si", "Si", "Si", "Si", "Si", "Si", "Si", "Si", "Si", "Si", "Si", "Si", "Si", "Si", "Si", "Si", "Si", "Si", "Ge", "Si", "Ge", "Si", "Ge", "Si", "Si", "Si", "Si", "Si", "Si", "Ge", "Si", "Si", "Si", "Si", "Si", "Si", "Si", "Si", "Si", "Si", "Si", "Si", "Ge", "Si", "Si", "Si", "Si"], "positions_A": [[-0.001, 0.001, 0.672], [1.917, -0.003, 2.036], [1.92, 1.921, 3.392], [0.0, 1.921, 4.753], [-0.0, 0.002, 6.114], [1.921, 0.001, 7.472], [1.92, 1.921, 8.831], [-0.0, 1.921, 10.19], [0.0, 0.0, 11.55], [1.921, 0.001, 12.909], [1.922, 1.92, 14.271], [-0.001, 1.92, 15.628], [-0.001, 3.841, 0.671], [1.917, 3.845, 2.036], [1.917, 5.762, 3.398], [0.0, 5.762, 4.759], [-0.0, 3.84, 6.114], [1.921, 3.841, 7.472], [1.92, 5.762, 8.831], [-0.0, 5.762, 10.19], [0.0, 3.841, 11.55], [1.921, 3.84, 12.909], [1.923, 5.762, 14.266], [-0.001, 5.762, 15.618], [3.842, -0.024, 0.689], [5.765, -0.003, 2.038], [5.762, 1.921, 3.393], [3.841, 1.921, 4.752], [3.841, 0.001, 6.112], [5.761, 0.001, 7.472], [5.762, 1.921, 8.831], [3.841, 1.921, 10.189], [3.841, 0.001, 11.548], [5.761, 0.001, 12.908], [5.76, 1.92, 14.27], [3.842, 1.92, 15.63], [3.842, 3.865, 0.688], [5.765, 3.845, 2.037], [5.765, 5.762, 3.399], [3.841, 5.762, 4.754], [3.841, 3.841, 6.112], [5.761, 3.841, 7.472], [5.761, 5.762, 8.831], [3.841, 5.762, 10.19], [3.841, 3.841, 11.549], [5.761, 3.84, 12.908], [5.759, 5.762, 14.265], [3.842, 5.762, 15.628], [-0.001, -0.006, 16.981], [1.917, 7.676, 18.342], [1.897, 1.926, 19.678], [0.01, 1.924, 21.068], [0.029, 7.68, 22.417], [1.913, 7.675, 23.82], [1.897, 1.921, 25.168], [0.006, 1.925, 26.561], [-0.003, 3.847, 16.978], [1.917, 3.847, 18.332], [1.92, 5.756, 19.708], [0.004, 5.756, 21.071], [0.005, 3.842, 22.439], [1.913, 3.848, 23.821], [1.916, 5.761, 25.196], [0.029, 5.758, 26.586], [3.842, 7.681, 16.99], [5.765, 7.677, 18.347], [5.785, 1.92, 19.696], [3.832, 1.924, 21.069], [3.812, 7.661, 22.445], [5.769, 0.017, 23.798], [5.785, 1.944, 25.189], [3.836, 1.925, 26.564], [3.844, 3.842, 16.986], [5.765, 3.845, 18.346], [5.762, 5.761, 19.718], [3.837, 5.756, 21.078], [3.836, 3.86, 22.466], [5.769, 3.824, 23.8], [5.764, 5.735, 25.219], [3.811, 5.758, 26.588], [0.004, 0.001, 27.927], [1.912, 7.679, 29.304], [1.895, 1.918, 30.653], [-0.003, 1.92, 32.028], [0.01, 3.841, 27.935], [1.912, 3.844, 29.313], [1.914, 5.764, 30.674], [-0.001, 5.762, 32.036], [3.837, 7.663, 27.954], [5.77, 7.674, 29.294], [5.787, 1.92, 30.639], [3.844, 1.92, 32.027], [3.831, 3.861, 27.962], [5.769, 3.849, 29.295], [5.768, 5.762, 30.669], [3.842, 5.762, 32.027]]}, "run_times": ["r²SCAN+rVV10 relaxation of a strained layer in VASP, 2 runs (4 to 32 atoms): 43 to 632 s each on 16 vCPUs (AMD EPYC, Intel Xeon).", "r²SCAN and HSE06 levels of a strained layer in VASP, 2 runs (4 to 32 atoms): 32 to 923 s each on 16 vCPUs (AMD EPYC, Intel Xeon).", "r²SCAN levels of a strained layer, without and with spin–orbit coupling, in VASP, 2 runs (4 to 32 atoms): 29 to 376 s each on 16 vCPUs (Intel Xeon).", "r²SCAN relaxation of the superlattice in VASP (96 atoms): 247 s on 60 vCPUs (AMD EPYC)."]}